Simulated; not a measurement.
{"formula": "Fe2NbV3(PO4)6", "space_group": "P1", "property": "Bader charges", "method": {"name": "r²SCAN+U (U = 2.5 eV on Fe and 1 eV on V), with Bader's analysis of the density", "program": "our DFT code", "known_error": "In our tests on over 100 crystals, our DFT code's and VASP's mean charges of an element differed by 0.01 e in the median, and by about 0.3 e at most, in perchlorates, where our DFT code's match a calculation with all the electrons."}, "notes": ["Sites are numbered by element in the order of the structure's list, and are given only where an element's atoms differ by 0.05 e or more.", "A Bader charge is not an oxidation state: in a salt it's usually smaller, and in an alloy it also counts how the atoms share the space.", "Our own script averages the atoms' charges, and gives any maximum of the density on a bond between two like atoms of a non-metal or metalloid to those atoms.", "The remaining notes are on the crystal's structure and ground state.", "In our tests on oxides, the gap in r²SCAN with a U missed measured ones by 0.5 eV on average, and was about as often too wide as too narrow.", "r²SCAN+U can choose the wrong magnetic order, or give one to a crystal that really has none.", "With a U, an order of the d orbitals can distort a crystal far more than it really does."], "caution": "The crystal's structure or ground state is in some doubt; see the notes after the results.", "values": {"mean_charges_e": {"Fe": 1.57, "Nb": 2.98, "V": 2.08, "P": 3.9, "O": -1.49}, "charges_of_unlike_sites_e": {"O1": -1.52, "O2": -1.5, "O3": -1.51, "O4": -1.4, "O5": -1.51, "O6": -1.48, "O7": -1.52, "O8": -1.39, "O9": -1.5, "O10": -1.51, "O11": -1.47, "O12": -1.4, "O13": -1.52, "O14": -1.51, "O15": -1.46, "O16": -1.5, "O17": -1.51, "O18": -1.52, "O19": -1.52, "O20": -1.5, "O21": -1.5, "O22": -1.5, "O23": -1.51, "O24": -1.52}, "mean_basin_volumes_Å3": {"Fe": 11.4, "Nb": 8.9, "V": 7.9, "P": 2.8, "O": 15.3}}, "structure": {"cell": {"a": 8.447, "b": 8.586, "c": 8.601, "alpha": 60.08, "beta": 60.72, "gamma": 60.69}, "sites": [["Fe", "1a", 0, 0, 0], ["Fe", "1a", 0.4983, 0.5027, 0.5057], ["Nb", "1a", 0.3556, 0.3556, 0.3559], ["V", "1a", 0.1398, 0.1383, 0.1421], ["V", "1a", 0.6429, 0.6419, 0.6413], ["V", "1a", 0.8555, 0.8595, 0.8584], ["P", "1a", 0.0395, 0.7512, 0.461], ["P", "1a", 0.2445, 0.5429, 0.9509], ["P", "1a", 0.4546, 0.035, 0.7543], ["P", "1a", 0.5444, 0.9532, 0.2474], ["P", "1a", 0.7533, 0.459, 0.037], ["P", "1a", 0.9463, 0.2458, 0.5417], ["O", "1a", 0.0086, 0.8038, 0.6182], ["O", "1a", 0.0551, 0.9103, 0.2654], ["O", "1a", 0.0869, 0.736, 0.9463], ["O", "1a", 0.1105, 0.3178, 0.4909], ["O", "1a", 0.1835, 0.3842, 0.9949], ["O", "1a", 0.2433, 0.589, 0.4359], ["O", "1a", 0.2562, 0.0525, 0.9105], ["O", "1a", 0.3149, 0.491, 0.115], ["O", "1a", 0.3877, 0.9981, 0.1803], ["O", "1a", 0.4072, 0.5624, 0.7601], ["O", "1a", 0.4331, 0.2359, 0.5904], ["O", "1a", 0.4912, 0.1156, 0.3171], ["O", "1a", 0.4988, 0.8866, 0.6819], ["O", "1a", 0.5572, 0.7625, 0.4111], ["O", "1a", 0.5897, 0.4332, 0.2373], ["O", "1a", 0.6104, 0.0062, 0.8149], ["O", "1a", 0.6812, 0.4989, 0.887], ["O", "1a", 0.7402, 0.9496, 0.0918], ["O", "1a", 0.7523, 0.4068, 0.5594], ["O", "1a", 0.8078, 0.6166, 0.0086], ["O", "1a", 0.8906, 0.6757, 0.4991], ["O", "1a", 0.9104, 0.2627, 0.0573], ["O", "1a", 0.9443, 0.0877, 0.7354], ["O", "1a", 0.9919, 0.1842, 0.3858]], "relaxed_in": "r²SCAN+U (U = 2.5 eV on Fe and 1 eV on V)", "starting_structure": "a calculated one from the Materials Project"}, "ground_state": {"method": "r²SCAN+U", "program": "our DFT code", "energy_above_hull_meV_per_atom": 24, "magnetic_order": "ferrimagnetic", "kind_of_order_is_decided_in_this_method": false}, "notes_on_the_results": {"notes": ["The remaining notes are on the crystal's structure and ground state.", "The crystal's relaxation began in space group R3 with 36 atoms in the primitive cell, and didn't keep that symmetry.", "The magnetic order is undecided, since the lowest states are too close to rank with confidence."]}, "run_times": {"this_property": ["Our DFT code, r²SCAN+U single point with Bader charges (36 atoms, 144 k-points, spin-polarised): 5.7 min on 16 vCPUs (AMD EPYC)."]}}